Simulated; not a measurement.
{"formula": "LaCu2Al10", "space_group": "Fmmm", "property": "electric field gradients and quadrupole couplings", "method": {"name": "r²SCAN", "program": "dft", "known_error": "In our tests on 74 crystals, 83 quadrupole couplings of various elements lay typically 10% from the measured ones, and within 25% four times in five, though small ones can be far off."}, "notes": ["The gradients are for atoms at rest. Vzz is the tensor's principal value of largest size. A coupling is the size of eQVzz/h, for the isotope's tabulated quadrupole moment Q (Stone, IAEA, INDC(NDS)-0833, 2021). A site's number counts its element's sites in the structure's order."], "caution": "Some of these results are doubtful; see the notes after them.", "structure": {"cell": {"a": 5.152, "b": 12.469, "c": 13.561}, "sites": [["La", "4a", 0, 0, 0], ["Cu", "8d", 0.25, 0, 0.25], ["Al", "8e", 0.25, 0.25, 0], ["Al", "16m", 0, 0.1095, 0.379], ["Al", "16m", 0, 0.173, 0.1805]], "relaxed_in": "r²SCAN", "starting_structure": "a calculated one from the Materials Project"}, "values": {"sites": {"La": {"Vzz_1e21_V_per_m2": 1.09, "asymmetry": 0.41, "isotope": "139La", "quadrupole_coupling_size_MHz": 5.41, "highest_NQR_line_MHz": 1.14}, "Cu": {"Vzz_1e21_V_per_m2": -1.84, "asymmetry": 0.13, "Vzz_axis": "towards a neighbouring Cu", "isotope": "63Cu", "quadrupole_coupling_size_MHz": 9.77, "highest_NQR_line_MHz": 4.9}, "Al1": {"Vzz_1e21_V_per_m2": 1.29, "asymmetry": 0.63, "isotope": "27Al", "quadrupole_coupling_size_MHz": 4.56, "highest_NQR_line_MHz": 1.28}, "Al2": {"Vzz_1e21_V_per_m2": 1.27, "asymmetry": 0.04, "isotope": "27Al", "quadrupole_coupling_size_MHz": 4.51, "highest_NQR_line_MHz": 1.35}, "Al3": {"Vzz_1e21_V_per_m2": 1.17, "asymmetry": 0.9, "isotope": "27Al", "quadrupole_coupling_size_MHz": 4.16, "highest_NQR_line_MHz": 1.12}}}, "ground_state": {"method": "r²SCAN", "program": "dft", "energy_above_hull_meV_per_atom": 40, "magnetic_order": "none"}, "notes_on_the_results": {"notes": ["Among the atoms of Cu, Vzz lies along 2 different directions.", "By Löwdin's projections, Cu's d orbitals hold 9.70 electrons, and dxy + dx²−y² − (dxz + dyz)/2 − dz² is −0.02, with z along the axis of Vzz. These counts move charge from anions to cations, so they compare only between sites with like neighbours, and to about 0.03 electron. A positive imbalance makes Vzz more positive, but uneven p orbitals, which aren't counted, often outweigh it.", "At La, Al1, Al2 and Al3, a coarser mesh of k-points may change the gradient by up to a quarter, or by 0.04 × 10²¹ V/m² where it is small.", "Where the asymmetry is near 1, Vzz's sign and axis say little."]}, "run_times": {"this_property": ["r²SCAN single point with electric field gradients, 2 runs (13 atoms): 9 s (384 k-points) and 13 s (900 k-points) on 16 vCPUs (AMD EPYC).", "r²SCAN single point (13 atoms, 384 k-points): 9 s on 16 vCPUs (AMD EPYC).", "Together these used 8.3 vCPU-minutes."]}}